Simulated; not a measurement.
{"step": "Rh(cod)(Cp)* → Rh(cyclo[CH2CH2CHCHCH2CHCHCH])(Cp)* + H*", "covered_by": "H*, 20 in the cell, or 11.2 a nm²", "abbreviations": {"cod": "1,5-cyclooctadiene, C8H12", "Cp": "cyclopentadienyl, C5H5"}, "face": "Rh(211)", "about": "Part of a network of reactions for the thermal atomic layer deposition of Rh on itself. The slab was cut from the crystal at rev-vdW-DF2's lattice (a = 3.811 Å), and is 8.4 Å thick, with its lowest 50% of atoms held. It has (111) terraces three atoms wide, between (100) steps. In rev-vdW-DF2's tests of this slab with Cl, CO and an adatom, a finer k-mesh than the energies' moved an energy of adsorption by up to 0.02 eV (1.3%), a wider cell (where the site was the same) by 0.006 eV (0.4%), and more held layers by 0.03 eV (1.7%), where the percentages are of those energies' mean size. The clean slab has no moment in rev-vdW-DF2, but r²SCAN+rVV10 has a magnetic state that is 2 meV an atom lower, which isn't used.", "method": "Plane-wave PAW DFT in our DFT code. rev-vdW-DF2 made the structures and vibrations, from starts that learned potentials proposed, and r²SCAN+rVV10, optB88-vdW and RPBE are single points on those structures. optB88-vdW is close kin to rev-vdW-DF2, so their agreement shows little. RPBE has no dispersion, so it binds large fragments too weakly, to the slab and to each other. A star marks what is adsorbed. Energies are electronic, with no zero-point energy unless they say so. PET-MAD ran with D3 dispersion. The slab is Rh120, with its lowest 60 atoms held, in a cell of 1.78 nm² by 27.5 Å, with a dipole correction. Its k-mesh is 2×2 shifted for structures and 2×2 shifted for energies, which are extrapolated from a Gaussian smearing of 0.2 eV. Each energy had a search for lower electronic states. rev-vdW-DF2's also tested for a magnet, and the other methods have spin only where it found one. In a bond or a structure the slab's atoms are marked (s) and the layer's (l), and z is from the slab's highest atom under the layer alone. Atoms count as bonded within 1.22 times the sum of their covalent radii plus 0.1 Å, and hollows of different stacking aren't told apart. Wavenumbers are with the slab held still, so by the reduced mass the stretch of a bond to one of its atoms is too low, by up to about half where that atom is much the lighter. The layer is held still too, so the stretch of a heavy atom's bond to one of its light atoms can be several times too low. The layer's copies are spectators, and whatever the equation names is added to them. Every structure has that same count, which stay whole on the slab but are arranged anew, and its energy is taken against the layer alone, as its own search arranged it, which needn't be the lowest way. What is added can squeeze the spectators into the rest of a small cell, which can cost more than on a wide face at this coverage. Only a metal atom that is added, bare or in a complex, may bond to spectators, and not if one of its ligands is their like. Any other bond to one counts as another species, and so as another step. Whether such a layer would form, or last at a process's temperature, isn't tested here. Each reactant and product is at its lowest found, in a cell of its own with the whole layer. But Rh(cod)(Cp)* was sought by landing the free molecule, so a lower form may lie behind a barrier. A path may pass through such a form, and the values still count from the given one.", "the_layer_alone_in_rev-vdW-DF2": {"copies_by_their_bonds": {"H to 2 Rh": 10, "H to 3 Rh": 10}}, "search": "The learned potential PET-MAD began 18 scans and 40 guesses with the bonds half made, tried tops in 64 further arrangements of the spectators, and refined the lowest. DFT tried 1 of its lowest paths, and a lower one may exist. Moves between sites, of the spectators too, are taken to be faster than the step.", "known_errors": ["Against 15 barriers of small molecules on Ru, Rh, Ir and NiAl, derived from measurements (three are those of functionals that match molecular beams, one of them RPBE), the mean absolute error was 0.41 eV (46% of the mean size) in rev-vdW-DF2, 0.50 (55%) in r²SCAN+rVV10, 0.35 (39%) in optB88-vdW and 0.16 (18%) in RPBE. On average rev-vdW-DF2 put the 7 from the gas 0.56 eV (77%) too low, the 5 splittings on the surface 0.29 eV (31%) too low and the 3 recombinations 0.28 eV (22%) too high. In rev-vdW-DF2, 29 differences between them of over 0.2 eV (0.87 on average) were 58% off, and 86% had the right sign. So rev-vdW-DF2 missed our pass mark (0.2 eV and 25%, with differences under 50% off and 85% right in sign). RPBE met it. Trends between faces are barely tested. No measured case had a halogen, a precursor or a large ligand, or was on Mo or a silicide.", "In all 26 whole reactions that were checked against tabulated enthalpies (of metal halides, carbonyls and RuO₄), all four methods put the way from the gaseous precursor to the film too far uphill, by a mean 1.6 to 1.9 eV a molecule (47% to 57% of the mean size). Their spread doesn't show this error, and how it's shared among the steps is unknown.", "That check is of clean faces. Among spectators only two values were checked, water's binding among O on Ru and CO's barrier to burning among O on Rh (with 0.44 of a layer, against the measured 0.5), and the mean absolute error was 0.18 eV (20% of the mean size) in rev-vdW-DF2, 0.33 (37%) in r²SCAN+rVV10, 0.18 (21%) in optB88-vdW and 0.27 (30%) in RPBE. These are too few for a pass.", "A lower arrangement may exist. A fragment that is no step's reactant has seldom had such a start.", "Of 161 random states and tops on covered faces, a search twice as long from another seed found one lower by over 0.1 eV for 29 (18%), by 1.12 eV at most, and only a higher one for 25. It found one for 1 of the 2 that had none.", "In 14 random cases with no spin in the narrower cells, VASP's r²SCAN+rVV10 gave the saddles' heights over their two ends within 0.008 eV of this program's on average (1.0% of their mean size), and 0.04 eV at worst."], "outcome": "The top is a saddle that was converged on DFT's forces, with a negative curvature along its mode. DFT relaxations from its two sides gave the structures before and after it. Those could stop at 0.05 eV/Å, so either may be a shelf and no true minimum.", "top_above_the_reactants_eV": {"covered": {"rev-vdW-DF2": 0.65, "r²SCAN+rVV10": 0.52, "optB88-vdW": 1.0, "RPBE": 1.43, "range": "0.91 eV, 101% of their mean size (0.48 eV without RPBE)"}, "clean": {"rev-vdW-DF2": 0.43, "r²SCAN+rVV10": 0.44, "optB88-vdW": 0.51, "RPBE": 0.53}}, "top_above_the_free_molecule_eV": {"covered": {"rev-vdW-DF2": -1.74, "r²SCAN+rVV10": -2.5, "optB88-vdW": -1.43, "RPBE": 1.9, "range": "4.40 eV, 232% of their mean size (1.07 eV without RPBE)", "signs": "differ, but only by RPBE's"}, "clean": {"rev-vdW-DF2": -2.74, "r²SCAN+rVV10": -3.32, "optB88-vdW": -2.55, "RPBE": 0.71}}, "rise_of_the_top_from_the_clean_face_eV": {"rev-vdW-DF2": 0.99, "r²SCAN+rVV10": 0.82, "optB88-vdW": 1.13, "RPBE": 1.19, "range": "0.37 eV, 36% of their mean size (0.31 eV without RPBE)", "signs": "agree"}, "entrance": "PET-MAD pressed the molecule through the layer onto the slab and lifted it off in several ways, and DFT relaxed only the highest point of the lowest one or two, with the height of its centre held and springs that keep its bonds from stretching far, which can raise it. A point whose layer then moved by over 0.8 Å is passed over, so the easiest way in may be lower. It lay 2.2 Å from the slab, and at -0.85 eV against the free molecule in rev-vdW-DF2. So no clear barrier over the gas was seen, but the potential may hide one further in. The layer moved by up to 0.6 Å in that relaxation, so a point further in may lie higher.", "rates": {"about": "By transition-state theory, at kT/h over the highest in free energy of the top and the two sides, with no tunnelling, diffusion or count of equivalent paths. Where two fragments meet, a constant is per site, and is to be multiplied by both coverages. The adsorbate's atoms vibrate harmonically on a rigid slab, with imaginary modes and those under 50 cm⁻¹ raised to that, which understates the entropy of what is loosely bound. They leave out the layer's own vibrations and the entropy of its arrangements. The products apart have no energy here, so no rise to them is counted.", "°C": [200, 300, 400], "forward": {"rev-vdW-DF2_zero_point_change_to_the_top_eV": -0.22, "rev-vdW-DF2_prefactor_over_the_top_at_300_°C_per_s": "1.2e+12", "log10_rate_constant_per_s": {"rev-vdW-DF2": [7.5, 8.3, 9.0], "r²SCAN+rVV10": [8.8, 9.4, 9.9], "optB88-vdW": [3.7, 5.2, 6.3], "RPBE": [-0.8, 1.5, 3.1], "range": [9.6, 7.9, 6.8], "range_without_RPBE": [5.1, 4.2, 3.6]}}, "from_the_gas": {"about": "Of an ideal gas that is trapped at every collision, and then either leaves or takes this step, on 15 sites a nm². It assumes a free way to where the path begins, which may be a ready hole in the layer, so the real chance may be orders of magnitude lower.", "collisions_per_site_and_s_at_10_Pa": [4900.0, 4400.0, 4100.0], "log10_chance_per_collision_if_the_way_in_is_free": {"rev-vdW-DF2": [0.0, 0.0, 0.0], "r²SCAN+rVV10": [0.0, 0.0, 0.0], "optB88-vdW": [0.0, 0.0, 0.0], "RPBE": [-25.1, -21.8, -19.5], "range": [25.1, 21.8, 19.5], "range_without_RPBE": [0.0, 0.0, 0.0]}}}, "in_rev-vdW-DF2": {"apart": {"Rh(cod)(Cp)*": "Rh to 3 Rh; C to 1 Rh (×4)", "H*": "H to 2 Rh"}, "along_the_path": {"before": {"eV_against_the_top_on_the_structures_mesh": -0.26, "parting_C16–H18_Å": 1.13, "bonded": "Rh to 5 Rh; C to 1 Rh (×5); H to 1 Rh"}, "top": {"eV_against_the_top_on_the_structures_mesh": 0.0, "parting_C16–H18_Å": 1.52, "bonded": "Rh to 5 Rh; C to 1 Rh (×5); H to 2 Rh; C to 2 Rh"}, "after": {"eV_against_the_top_on_the_structures_mesh": -0.45, "parting_C16–H18_Å": 2.65, "bonded": "Rh to 5 Rh; C to 1 Rh (×5); H to 2 Rh; C to 2 Rh"}}, "at_the_top": {"bonds_to_the_slab_Å": {"Rh1–Rh(s)": [2.62, 2.71, 2.72, 2.79, 2.88], "C14–Rh(s)": [2.13], "C16–Rh(s)": [2.39], "H18–Rh(s)": [1.78, 1.8], "C22–Rh(s)": [2.27], "C24–Rh(s)": [2.04], "C26–Rh(s)": [2.38, 2.5], "C30–Rh(s)": [2.13]}, "own_bonds_Å": {"Rh1–C2": 2.21, "Rh1–C4": 2.24, "C2–C4": 1.4, "C4–C6": 1.5, "C6–C9": 1.54, "Rh1–C12": 2.17, "C9–C12": 1.55, "C12–C14": 1.47, "C14–C16": 1.44, "C2–C19": 1.51, "C16–C19": 1.52, "C22–C24": 1.48, "C24–C26": 1.46, "Rh1–C28": 2.16, "C26–C28": 1.5, "C22–C30": 1.47, "C28–C30": 1.5}, "bader_charge_e": -0.03, "bader_charges_e": {"Rh1": 0.29, "C2": -0.1, "C4": -0.07, "C6": 0.05, "C9": 0.04, "C12": -0.07, "C14": -0.07, "C16": -0.06, "C19": 0.06, "C22": -0.11, "C24": -0.09, "C26": -0.13, "C28": -0.07, "C30": -0.08}, "work_function_eV": {"the_layer_alone": 5.7, "with_it": 4.35}, "wavenumbers_cm-1": "605i 63 90 101 125 139 154 166 172 194 214 245 262 270 280 287 315 334 387 401 413 466 540 554 571 584 678 684 721 735 758 761 774 795 809 818 833 860 870 892 904 908 929 941 958 963 973 982 987 1008 1030 1037 1058 1074 1095 1140 1152 1165 1184 1190 1201 1215 1228 1259 1271 1283 1288 1291 1304 1311 1326 1334 1394 1420 1437 1451 1473 2838 2860 2906 2912 2939 2950 2954 2965 2975 2977 2992 2999 3010 3023 3031 3071", "to_the_nearest_spectators_Å": ["H23–H(l) 2.27", "H3–H(l) 2.42", "H17–H(l) 2.59"], "structure_Å": "Rh1 0.00 0.00 1.00; C2 1.24 -1.54 1.99; H3 2.00 -1.80 1.23; C4 1.46 -0.33 2.66; H5 2.35 0.24 2.39; C6 0.86 -0.05 4.01; H7 1.05 1.00 4.28; H8 1.40 -0.65 4.77; C9 -0.65 -0.37 4.05; H10 -1.17 0.40 4.62; H11 -0.82 -1.31 4.59; C12 -1.32 -0.49 2.65; H13 -2.17 0.21 2.60; C14 -1.83 -1.82 2.28; H15 -2.87 -2.06 2.53; C16 -0.92 -2.93 2.16; H17 -1.34 -3.92 2.40; H18 -0.57 -3.15 0.69; C19 0.54 -2.76 2.55; H20 1.10 -3.65 2.23; H21 0.57 -2.75 3.65; C22 -0.34 4.21 0.89; H23 0.02 5.24 1.08; C24 -1.68 3.90 1.45; H25 -2.20 4.65 2.06; C26 -1.70 2.48 1.77; H27 -2.40 2.13 2.52; C28 -0.28 1.99 1.79; H29 0.01 1.77 2.82; C30 0.56 3.09 1.22; H31 1.45 3.35 1.82; Rh(s) -0.21 1.14 -1.45; Rh(s) 0.35 -1.48 -1.45; Rh(s) 2.17 0.24 -0.74; Rh(s) -2.32 0.77 0.05; Rh(s) -1.74 -1.92 0.15; Rh(s) -1.27 -4.64 -0.03; Rh(s) -0.76 3.83 -1.30; Rh(s) -2.96 3.37 -0.05; Rh(s) 1.59 2.89 -0.63; H(l) 1.28 7.02 0.48; H(l) 3.40 -3.61 0.46; H(l) -0.40 -5.84 0.93"}}, "notes": ["In RPBE the reactant lies above the free molecule at this structure, so barriers and rates from that state mean little there."], "doubts": ["Some of these results are doubtful; see the notes after them."], "notes_on_the_results": {"doubts": ["Rh(cod)(Cp)* has a ring that lies on the surface, and holds its Rh by only one carbon, so it's well on the way to splitting.", "Rh(cod)(Cp)* on the clean face has a ring that lies on the slab, and holds its Rh by only one carbon, so it's well on the way to splitting."]}, "run_times": ["a search for a fragment's layers with the learned potential PET-MAD (162 atoms): 3,652 s on 16 vCPUs (AMD EPYC).", "anneals by molecular dynamics, and relaxations with a learned potential, and not DFT (140 atoms): 106 s on one shared H100.", "relaxations with a learned potential, and not DFT (140 atoms): 1 s on one shared H100.", "rev-vdW-DF2 relaxation of a slab in our DFT code, 4 runs (140 atoms): 114 to 231 s each on 16 vCPUs (AMD EPYC).", "rev-vdW-DF2 single point on a slab in our DFT code, with a search for lower electronic states, 4 runs (140 to 171 atoms): 77 to 1,601 s each on 16 vCPUs (AMD EPYC, Intel Xeon).", "a search for a fragment's poses with the learned potential PET-MAD (151 atoms): 1,930 s on 16 vCPUs (Intel Xeon).", "a search for a step's saddles with the learned potential PET-MAD, 2 runs (151 to 171 atoms): 1,891 to 2,792 s each on 16 vCPUs (Intel Xeon).", "a search for a fragment's poses among spectators with the learned potential PET-MAD (171 atoms): 2,215 s on 16 vCPUs (AMD EPYC).", "rev-vdW-DF2 search for a saddle and its ends in our DFT code, with the learned potential PET-MAD choosing the steps (171 atoms): 4,947 s on 16 vCPUs (Intel Xeon).", "r²SCAN+rVV10 single point on a slab in our DFT code, with a search for lower electronic states, 2 runs (140 to 171 atoms): 224 to 424 s each on 16 vCPUs (AMD EPYC, Intel Xeon).", "optB88-vdW single point on a slab in our DFT code, with a search for lower electronic states, 2 runs (140 to 171 atoms): 86 to 98 s each on 16 vCPUs (AMD EPYC).", "RPBE single point on a slab in our DFT code, with a search for lower electronic states, 2 runs (140 to 171 atoms): 63 to 109 s each on 16 vCPUs (AMD EPYC).", "rev-vdW-DF2 force constants of an adsorbate by finite differences in our DFT code, 6 runs (171 atoms): 1,842 to 2,929 s each on 16 vCPUs (AMD EPYC, Intel Xeon)."]}